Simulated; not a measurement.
{"formula": "Co5Ga3Ge2", "space_group": "Cmcm", "property": "electric field gradients and quadrupole couplings", "method": {"name": "r²SCAN", "program": "dft", "known_error": "In our tests on 74 crystals, none a known magnet or with a U, 83 quadrupole couplings lay typically 10% from the measured ones, but small ones can be far off, and in four salts with nearly degenerate d orbitals Fe's Mössbauer splittings were mostly 1.6 to 3 times too large."}, "notes": ["The gradients are for atoms at rest. Vzz is the tensor's principal value of largest size. A coupling is the size of eQVzz/h, for the isotope's tabulated quadrupole moment Q (Stone, IAEA, INDC(NDS)-0833, 2021). A site's number counts its element's sites in the structure's order.", "The gradients are those of the magnetic state, whose order, uneven filling of the orbitals or slight distortion can give a site a gradient or an asymmetry that the structure's symmetry forbids. Where it makes a site's atoms differ, the largest is given. An NQR line leaves out the hyperfine field of that order, which would split it.", "The remaining notes are on the crystal's structure and ground state.", "r²SCAN puts the magnetic metals Cr, Fe and Co too low in energy beside many of their compounds, so one that has been made can seem unstable, most of all where that element is among its competing phases.", "r²SCAN can give a metal moments that are too large, or that the real one lacks, and can choose the wrong order."], "caution": "Some of these results are doubtful; see the notes after them.", "structure": {"cell": {"a": 3.934, "b": 11.795, "c": 11.133}, "sites": [["Co", "4c", 0, 0.3379, 0.25], ["Co", "8f", 0, 0.1609, 0.1336], ["Co", "8f", 0, 0.4877, 0.6301], ["Ga", "4a", 0, 0, 0], ["Ga", "8f", 0, 0.33, 0.0152], ["Ge", "4c", 0, 0.6974, 0.25], ["Ge", "4c", 0, 0.9754, 0.25]], "relaxed_in": "r²SCAN", "starting_structure": "a guess, made by putting other elements into another crystal's structure, and relaxing or resizing it with learned potentials"}, "values": {"sites": {"Co1": {"Vzz_1e21_V_per_m2": 2.62, "asymmetry": 0.33, "isotope": "59Co", "quadrupole_coupling_size_MHz": 26.6, "highest_NQR_line_MHz": 5.64}, "Co2": {"Vzz_1e21_V_per_m2": -0.74, "asymmetry": 0.88, "isotope": "59Co", "quadrupole_coupling_size_MHz": 7.49, "highest_NQR_line_MHz": 1.47}, "Co3": {"Vzz_1e21_V_per_m2": 1.79, "asymmetry": 0.33, "isotope": "59Co", "quadrupole_coupling_size_MHz": 18.2, "highest_NQR_line_MHz": 3.86}, "Ga1": {"Vzz_1e21_V_per_m2": 12.2, "asymmetry": 0.22, "Vzz_axis": "at 80° to its shortest bond (to Co)", "isotope": "69Ga", "quadrupole_coupling_size_MHz": 50.6, "highest_NQR_line_MHz": 25.5}, "Ga2": {"Vzz_1e21_V_per_m2": -6.99, "asymmetry": 0.43, "Vzz_axis": "towards a neighbouring Co", "isotope": "69Ga", "quadrupole_coupling_size_MHz": 28.9, "highest_NQR_line_MHz": 14.9}, "Ge1": {"Vzz_1e21_V_per_m2": -12.4, "asymmetry": 0.35, "isotope": "73Ge", "quadrupole_coupling_size_MHz": 58.7, "highest_NQR_line_MHz": 9.68}, "Ge2": {"Vzz_1e21_V_per_m2": -10.8, "asymmetry": 0.22, "isotope": "73Ge", "quadrupole_coupling_size_MHz": 51.3, "highest_NQR_line_MHz": 8.52}}}, "ground_state": {"method": "r²SCAN", "program": "dft", "energy_above_hull_meV_per_atom": 56, "magnetic_order": "antiferromagnetic"}, "notes_on_the_results": {"notes": ["By Löwdin's projections, Ga1's p orbital along the axis of Vzz holds 0.62 electrons, and the two across it 0.86 each on average; Ga2's p orbital along the axis of Vzz holds 0.87 electrons, and the two across it 0.72 each on average. These counts move charge from anions to cations, so they compare only between sites with like neighbours, and to about 0.03 electron. In our tests such counts followed large changes of a gradient, but not always those of about 10%.", "At Co1, Co2, Co3, Ge1 and Ge2, a coarser mesh of k-points may change the gradient by up to a quarter, or by 0.04 × 10²¹ V/m² where it is small.", "Where the asymmetry is near 1, Vzz's sign and axis say little."]}, "run_times": {"this_property": ["r²SCAN single point with electric field gradients, 2 runs (40 atoms, spin-polarised): 1.8 min (108 k-points) and 2.9 min (216 k-points) on 16 vCPUs (AMD EPYC).", "r²SCAN single point (40 atoms, 162 k-points, spin-polarised): 5.3 min on 16 vCPUs (AMD EPYC).", "Together these used 2.7 vCPU-hours."]}}